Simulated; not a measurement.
{"formula": "Na4Cu3FeO8", "space_group": "R-3m", "property": "magnetic ground state among collinear orders", "method": {"name": "r²SCAN+U (U = 3 eV on Cu and 2.5 eV on Fe)", "program": "dft", "known_error": "On oxides and halides with a U in our tests, it told rightly whether a magnet has a net moment or is an antiferromagnet in 158 of 184, missed measured ordered moments by 0.3 μB on average, and gave an order to 10 of 11 that really have none. Its competing phases and elements may have used any of our builds. Put on one zero, their energies agreed within 0.13 meV per atom in nine of ten, but about one magnetic run in fifty ended in another state."}, "notes": ["The moments are spins alone, and a site's is that within a sphere whose radius is about 0.4 of its atom's shortest bond.", "A label such as O1 counts that element's sites, in the structure's order.", "In our tests on ten oxides and oxychlorides of divalent Cu, the gap in r²SCAN with a U missed measured ones by 0.4 eV on average, and was from 1.0 too narrow to 0.4 too wide.", "Where Cu is beyond divalent, the gap and the moments can be false: r²SCAN with a U gave both to LaCuO₃, whose films are paramagnetic metals (Wang et al., arXiv:2504.07369, 2025)."], "caution": "Some of these results are doubtful; see the notes after them.", "structure": {"cell": {"a": 5.972, "c": 15.833}, "sites": [["Na", "3a", 0, 0, 0], ["Na", "9e", 0.5, 0, 0], ["Cu", "9d", 0.5, 0, 0.5], ["Fe", "3b", 0, 0, 0.5], ["O", "6c", 0, 0, 0.2328], ["O", "18h", 0.1675, 0.8325, 0.5679]], "relaxed_in": "r²SCAN+U (U = 3 eV on Cu and 2.5 eV on Fe)", "starting_structure": "a calculated one, made by putting other elements into a structure from the Materials Project or the Crystallography Open Database and relaxing it with the learned potential PET-OMat"}, "values": {"magnetic_order": "antiferromagnetic", "kind_of_order_is_decided_in_this_method": true, "net_moment_μB_per_formula_unit": 0.0, "site_moments_μB": {"Cu": [0.97, -0.97], "Fe": [4.01, -4.01], "O1": [0.49, -0.49], "O2": [0.43, -0.43]}, "list_of_orders": [{"order": "the ground state's order (spins opposed in none of the Cu–Cu pairs at 2.99 Å, none of the Cu–Fe pairs at 2.99 Å and all of the Cu–Cu pairs at 5.55 Å)", "energy_meV_per_magnetic_atom": -2.0}, {"order": "parallel spins", "energy_meV_per_magnetic_atom": 0}, {"order": "spins opposed in 1/3 of the Cu–Cu pairs at 2.99 Å, 1/3 of the Cu–Fe pairs at 2.99 Å and 2/3 of the Cu–Cu pairs at 5.55 Å", "energy_meV_per_magnetic_atom": 24}, {"order": "Cu opposed to Fe (spins opposed in none of the Cu–Cu pairs at 2.99 Å, all of the Cu–Fe pairs at 2.99 Å and none of the Cu–Cu pairs at 5.55 Å)", "energy_meV_per_magnetic_atom": 35}]}, "ground_state": {"method": "r²SCAN+U", "program": "dft", "energy_above_hull_meV_per_atom": 35}, "notes_on_the_results": {"notes": ["By their coarse meshes of k-points, the list's energies can be several meV off.", "Spins are parallel out to 5.17 Å, and opposed in all of the Cu–Cu pairs at 5.55 Å and in all of the Cu–Fe pairs at 5.55 Å. The spins form alternating (001) layers, 5.3 Å apart.", "This is the lowest state found from nine collinear starts. The list's distances and energies, per Cu or Fe atom, are from rougher runs with fewer k-points, on the structure relaxed from parallel spins. With the full k-points, and relaxed only where that promised a gain, this state lies 2.0 meV per Cu or Fe atom below parallel spins. Relaxing this order promised next to no gain, so its structure is the one to which the parallel start relaxed. The list leaves out further states, from +25 up."]}}